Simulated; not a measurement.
{"property": "migration barrier of a dopant or an impurity", "host": "ZnSe", "host_structure": "zinc-blende", "guest": "Mg", "defect": "interstitial Mg", "charge": 2, "unpaired_electrons": 0, "choice_of_charge": "Only this charge was tried. It needn't be the stable one at a given Fermi level.", "definition": "The highest point of the lowest path that was found on which the guest can travel without end in at least one direction, counted from the defect's lowest form (a form is a relaxed local minimum), at a fixed charge and spin. As for diffusion in equilibrium, the path needn't pass through that form, though a guest that starts there has to get out of it first. The guest may take a host atom's site while that atom stays beside it (within 3.3 Å for the lowest form, unless the path has a lower one, and about 4.7 Å on the way, or 0.3 Å more in the larger cell). It leaves out the energy to form the defect, and any trapping at others.", "method": "Plane-wave PAW DFT in our DFT code, on the host's r²SCAN lattice, with the supercell fixed and all atoms free. Forms were relaxed from many starts and joined by climbing-image elastic bands, in r²SCAN at 420 eV, in 64 sites with 2×2×2 k-points. The search then went on from its low forms and hops in 128 sites with one mean-value k-point. In all it took 67 relaxations and 32 bands in r²SCAN. r²SCAN's barrier is from single points on the deciding structures, at 520 eV with 2×2×2 k-points. HSE06's adds to each of those the change from r²SCAN to HSE06 in the 64-site cell, where both relaxed the forms and the bands. HSE06 had no search of its own. The barrier has no spin polarisation. Single points at 420 eV, with the searches' k-points, then tested the lowest form and the highest saddle against r²SCAN's triplet and, if that lay under 2.5 eV above, against a start with opposite spins. Warnings about magnetism can come from those. A charged cell has a uniform background, and no correction, which would nearly cancel in a barrier. There is no zero-point, thermal, spin–orbit or added dispersion term.", "known_errors": "Against measured barriers of interstitials, r²SCAN missed 13 in covalent semiconductors, mostly silicon, by 0.11 eV on average (at worst 0.75 too low); 5 of H, Li and He in TiO₂, SnO₂ and In₂O₃ by 0.42 eV on average (at worst 1.15 too low); and 10 loosely measured ones, most in nitrides, by 0.43 eV on average (at worst 1.15 too low). HSE06 did about as well. None was of a halogen or in HfO₂, ZrO₂ or Al₂O₃, and a measured barrier can include trapping or be along a harder direction. The search can miss a lower form or path. A second one, with other random starts and twice the effort, moved 3 of 97 barriers by over 0.1 eV. VASP, on the same structures, came within 0.02 eV of 18 r²SCAN barriers of closed-shell defects in hosts with a gap, on average, and 0.11 at worst.", "migration_barrier_eV": {"r2SCAN": 0.79, "HSE06": 0.81}, "r2SCAN_barrier_is_for_travel": "in all three dimensions", "directions": {"about": "These are r²SCAN's as relaxed, and those by extent count from form A. Directions and planes are in the conventional cell, and stand for their equivalents, which together may span more dimensions than one path does. All but the lowest had a lighter search, and so are upper bounds.", "r2SCAN_barriers_by_extent_of_travel_eV": {"in all three dimensions": 0.78}}, "path": {"about": "Structures and energies here are r²SCAN's as relaxed, before the final single points, and energies count from form A. A letter stands for all of a form's copies by symmetry, and a hop may be taken either way. Up to five of the lowest forms are listed, with those on the path. Other atoms than those named may lie well off their sites.", "forms": {"A": {"r2SCAN_energy_eV": 0.0, "is": "Mg between the sites. Nearest to the guest are 4 Se at 2.50 Å and 6 Zn at 3.00 to 3.01 Å."}, "B": {"r2SCAN_energy_eV": 0.13, "is": "Mg between the sites. Nearest to the guest are 4 Zn at 2.72 to 2.73 Å and 6 Se at 2.79 to 2.80 Å."}, "C": {"r2SCAN_energy_eV": 0.18, "is": "Mg on a site of Zn, with a displaced Zn atom 3.0 Å from it. Nearest to the guest are 4 Se at 2.50 to 2.62 Å and 1 Zn at 3.03 Å."}, "D": {"r2SCAN_energy_eV": 0.81, "is": "Mg 0.3 Å from a site of Zn, with a displaced Zn atom 2.8 Å from it. Nearest to the guest are 4 Se at 2.43 to 2.59 Å and 1 Zn at 2.81 Å."}}, "hops": [{"hop": 1, "between": ["A", "B"], "largest_moves": "Mg by 2.5 Å", "r2SCAN_energies_along_it_eV": [0.0, 0.35, 0.78, 0.62, 0.26, 0.14], "is_the_highest": true}], "a_sequence_of_hops_that_repeats": [1, 1], "at_the_highest_saddle": "Nearest to the guest are 3 Se at 2.45 Å and 3 Zn at 2.71 Å."}, "r2SCAN_as_relaxed_by_sites_in_the_supercell_eV": {"64": 0.78, "128": 0.78, "64, for the larger cell's form and saddle": 0.78}, "structures": {"about": "The cells are the host's r²SCAN ones. The atoms are those within 4.5 Å of the guest, in Å from it, as r²SCAN relaxed them. The saddle needn't lie beside the lowest form.", "space_group": "F-43m (216)", "conventional_cell_ang": [[5.666, 0.0, 0.0], [0.0, 5.666, 0.0], [0.0, 0.0, 5.666]], "supercell_ang": [[0.0, 11.332, 11.332], [11.332, 0.0, 11.332], [11.332, 11.332, 0.0]], "lowest_form": ["Mg 0.00 0.00 0.00", "Se -1.44 1.44 1.44", "Se -1.44 -1.44 -1.44", "Se 1.45 1.44 -1.44", "Se 1.45 -1.44 1.44", "Zn 0.00 0.00 -3.00", "Zn 0.00 3.01 0.00", "Zn 0.00 -3.01 0.00", "Zn 3.01 0.00 0.00", "Zn 0.00 0.00 3.01", "Zn -3.01 0.00 0.00"], "highest_saddle": ["Mg 0.00 0.00 0.00", "Se -0.76 -2.20 -0.76", "Se -0.76 0.76 2.20", "Se 2.20 0.76 -0.76", "Zn 0.79 2.46 0.81", "Zn 0.79 -0.81 -2.46", "Zn -2.46 -0.80 0.80", "Se 2.08 -2.08 2.08", "Zn -2.13 2.13 -2.13", "Se -3.56 0.71 -0.71", "Se -0.71 0.71 -3.56", "Se -0.71 3.56 -0.71", "Zn 3.59 -0.71 0.71", "Zn 0.71 -3.60 0.72", "Zn 0.72 -0.72 3.60"]}, "warnings_in_any_run_including_those_set_aside": {"cutoff_below_recommended": "The cutoff of 420 eV is below the recommended 500 eV.", "neb_end_point": "The first end point is at least 0.108 eV higher than another geometry on the same side of the energy maximum, so the barrier from this end point is underestimated.", "lost_moment": "An atom or the cell lost its initial magnetic moment."}, "run_times": ["a first look at one charge, with several r²SCAN relaxations side by side, in our DFT code (65 atoms): 556 s on 16 vCPUs (AMD EPYC).", "a stretch of the search, which is many r²SCAN relaxations and elastic bands, in our DFT code, 3 runs (65 to 129 atoms): 2,064 to 6,063 s each on 16 vCPUs (AMD EPYC).", "r²SCAN single point, in our DFT code, 2 runs (65 atoms): 60 to 75 s each on 16 vCPUs (AMD EPYC).", "r²SCAN single point, at the higher cutoff and on the finer mesh, in our DFT code, 5 runs (129 atoms): 196 to 237 s each on 16 vCPUs (AMD EPYC).", "relaxations in r²SCAN and then in HSE06, in our DFT code, 3 runs (65 atoms): 241 to 341 s each on 16 vCPUs (AMD EPYC).", "elastic bands in r²SCAN and then in HSE06, with their ends' relaxations, in our DFT code, 2 runs (65 atoms): 992 to 1,478 s each on 16 vCPUs (AMD EPYC).", "HSE06 single point, in our DFT code (65 atoms): 275 s on 16 vCPUs (AMD EPYC).", "r²SCAN single points that test a closed shell against spin-polarised states, in our DFT code, 3 runs (65 to 129 atoms): 201 to 241 s each on 16 vCPUs (AMD EPYC)."]}